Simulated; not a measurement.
{"formula": "Mg6InBi5", "space_group": "P-1", "property": "electric field gradients and quadrupole couplings", "method": {"name": "r²SCAN+rVV10", "program": "dft", "known_error": "In our tests on 74 crystals, 83 quadrupole couplings of various elements lay typically 10% from the measured ones, and within 25% four times in five, though small ones can be far off."}, "notes": ["The gradients are for atoms at rest. Vzz is the tensor's principal value of largest size. A coupling is the size of eQVzz/h, for the isotope's tabulated quadrupole moment Q (Stone, IAEA, INDC(NDS)-0833, 2021, and for Bi arXiv:2503.19488). A site's number counts its element's sites in the structure's order. The gradients are calculated with harder PAW data than usual, which can change the gradients at elements other than Bi by about a tenth.", "Spin–orbit coupling is left out, which can move the gradients at and beside In and Bi. In our tests it moved some heavy elements' by next to nothing, and Bi's in Bi₂Se₃ by over half."], "caution": "Some of these results are doubtful; see the notes after them.", "values": {"sites": {"Mg1": {"Vzz_1e21_V_per_m2": -0.83, "asymmetry": 0.3, "isotope": "25Mg", "quadrupole_coupling_size_MHz": 3.99, "highest_NQR_line_MHz": 1.17}, "Mg2": {"Vzz_1e21_V_per_m2": -0.6, "asymmetry": 0.3, "isotope": "25Mg", "quadrupole_coupling_size_MHz": 2.86, "highest_NQR_line_MHz": 0.844}, "Mg3": {"Vzz_1e21_V_per_m2": -0.88, "asymmetry": 0.75, "isotope": "25Mg", "quadrupole_coupling_size_MHz": 4.22, "highest_NQR_line_MHz": 1.16}, "In": {"Vzz_1e21_V_per_m2": -28.6, "asymmetry": 0.84, "isotope": "115In", "quadrupole_coupling_size_MHz": 534, "highest_NQR_line_MHz": 83.8}, "Bi1": {"Vzz_1e21_V_per_m2": 94.7, "asymmetry": 0.08, "Vzz_axis": "towards a neighbouring Bi", "isotope": "209Bi", "quadrupole_coupling_size_MHz": 966, "highest_NQR_line_MHz": 161}, "Bi2": {"Vzz_1e21_V_per_m2": 30.4, "asymmetry": 0.49, "Vzz_axis": "towards a neighbouring Bi", "isotope": "209Bi", "quadrupole_coupling_size_MHz": 310, "highest_NQR_line_MHz": 50.7}, "Bi3": {"Vzz_1e21_V_per_m2": 67.4, "asymmetry": 0.04, "Vzz_axis": "at 62° to its shortest bond (to Mg)", "isotope": "209Bi", "quadrupole_coupling_size_MHz": 687, "highest_NQR_line_MHz": 115}}}, "structure": {"cell": {"a": 6.677, "b": 6.772, "c": 7.819, "alpha": 87.36, "beta": 70.96, "gamma": 76.57}, "sites": [["Mg", "2i", 0.0794, 0.3227, 0.7271], ["Mg", "2i", 0.3112, 0.9507, 0.2114], ["Mg", "2i", 0.4758, 0.4145, 0.3126], ["In", "1a", 0, 0, 0], ["Bi", "1f", 0.5, 0, 0.5], ["Bi", "2i", 0.1326, 0.7275, 0.5647], ["Bi", "2i", 0.3083, 0.358, 0.0167]], "relaxed_in": "r²SCAN+rVV10", "starting_structure": "a calculated one from the Alexandria database"}, "ground_state": {"method": "r²SCAN+rVV10", "program": "dft", "energy_above_hull_meV_per_atom": 122, "magnetic_order": "none"}, "notes_on_the_results": {"notes": ["By Löwdin's projections, Bi1's p orbital along the axis of Vzz holds 1.00 electrons, and the two across it 1.60 each on average; Bi2's p orbital along the axis of Vzz holds 1.28 electrons, and the two across it 1.51 each on average; Bi3's p orbital along the axis of Vzz holds 1.13 electrons, and the two across it 1.56 each on average. These counts move charge from anions to cations, so they compare only between sites with like neighbours, and to about 0.03 electron. In our tests such counts followed large changes of a gradient, but not always those of about 10%.", "At Mg1, Mg2, Mg3 and In, a coarser mesh of k-points may change the gradient by up to a quarter, or by 0.04 × 10²¹ V/m² where it is small.", "Where the asymmetry is near 1, Vzz's sign and axis say little."]}, "run_times": {"this_property": ["r²SCAN+rVV10 single point with electric field gradients, 2 runs (12 atoms, 800 eV cutoff): 83 s (630 k-points) and 2.4 min (320 k-points) on 16 vCPUs.", "r²SCAN+rVV10 single point (12 atoms, 320 k-points): 74 s on 16 vCPUs (Intel Xeon).", "Together these used 79 vCPU-minutes."]}}